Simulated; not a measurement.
{"material": "amorphous Al₅₄B₂₆Si₂₀ oxynitride with 5% N", "family": "silicate glasses and oxynitrides", "design": {"base": "Al", "second": "Si", "second_percent": 20, "third": "B", "third_percent": 26, "fourth": null, "fourth_percent": 0, "nitrogen": 5}, "nominal_atomic_percent": {"Al": 21.09, "B": 10.15, "N": 3.05, "O": 57.9, "Si": 7.81}, "method": "One cell of this glass, which learned potentials quenched from the melt and DFT then relaxed. One cell's values scatter about the glass's. Springs kept the hot anions from pairing. So fast a quench leaves more disorder than a real glass has, and the composition may really crystallise or unmix. VASP then calculated the cells in r²SCAN+rVV10 at one k-point, without spin. A cell counts as relaxed if no force is over 0.15 eV/Å. A learned potential proposes how the ions follow a strain or a field, and directions in which it slides are pinned. That can leave one cell's modulus a fifth too high. The moduli are Voigt's averages, an upper bound. Neighbours are counted within 1.32 times the cation's usual distance to its three nearest anions, and their means are over the cations. The mean bond length averages each kind of bond's median. The formation energy is from the elements' crystals and molecules, whose runs had their own cutoff and k-meshes, with no correction. The electrons' responses are plain r²SCAN's. The spectrum is of independent electrons on a finer mesh, with the empty bands raised by HSE06's shift. Tauc's line is fitted where α is 30,000 to 200,000 per cm, and no gap is given where it ends well below the cells' lowest transitions. The index is at 633 nm, from ε∞ in a finite field, with that spectrum's dispersion.", "check_against_measurements": {"summary": "Against measurements on dense films and bulk glasses of oxides and oxynitrides, this method's mean error, and its root-mean-square error in a change, were: density 1% low and 5% (45 cases); Young's modulus 18% low and 21% (29 cases); index 1% high and 3% (34 cases); dielectric constant κ 3% low and 37% (76 cases); Tauc gap 13% low and 23% (31 cases, and 1 with no value). Over amorphous materials of all sorts, they were 1% high and 2% for 50 bond lengths, and 1% high and 13% for 53 coordination numbers. No formation energy or thermal conductivity was compared.", "properties": {"density": {"bar": "met", "least_change_taken_as_resolved": "12%"}, "Young's modulus": {"bar": "missed, with an error in a change of 21% (23% among films), against a bar of 11% and 64% for predicting no change", "least_change_taken_as_resolved": "26%"}, "refractive index": {"bar": "missed, with an error in a change of 4.1% among films, against a bar of 3.5% and 19% for predicting no change", "least_change_taken_as_resolved": "7%"}, "dielectric constant κ": {"bar": "missed, with an error in a change of 37% (45% among films), against a bar of 15% and 90% for predicting no change", "least_change_taken_as_resolved": "57%"}, "Tauc gap": {"bar": "missed, with an error in a change of 23%, against a bar of 9% and 39% for predicting no change", "least_change_taken_as_resolved": "26%"}, "mean bond length": {"bar": "missed, with an error in a change of 2.7% among films, against a bar of 2% and 22% for predicting no change", "least_change_taken_as_resolved": "4%"}, "mean coordination number": {"bar": "missed, with an error in a change of 13% (15% among films), against a bar of 10% and 69% for predicting no change", "least_change_taken_as_resolved": "17%"}}}, "atoms_in_the_cell": {"Al": 21, "B": 10, "N": 3, "O": 58, "Si": 8}, "density_g_per_cm3": 2.68, "youngs_modulus_gpa": 113.025, "mean_coordination": 3.949, "mean_bond_length_angstrom": 1.68, "formation_energy_ev_per_atom": -2.865, "static_dielectric_constant": 5.827, "refractive_index": 1.609, "tauc_gap_ev": 6.327, "bulk_modulus_gpa": 83.815, "shear_modulus_gpa": 44.315, "electronic_dielectric_constant": 2.554, "hse06_gap_between_levels_at_gamma_ev": 5.261, "failures": [], "structure_from_the_learned_potential": {"cubic_cell_side_angstrom": 10.501, "positions_angstrom": {"Al": [[2.732, 8.551, 2.259], [5.339, 7.378, 6.199], [8.34, 1.919, 5.684], [6.764, 10.217, 1.421], [1.113, 0.373, 5.948], [4.211, 4.244, 6.103], [9.284, 1.35, 0.452], [7.224, 8.579, 8.449], [1.47, 4.171, 4.596], [4.088, 0.974, 2.31], [0.369, 5.105, 0.497], [1.013, 0.893, 1.452], [4.838, 6.811, 9.026], [5.921, 0.153, 6.888], [2.138, 4.053, 8.716], [3.003, 2.966, 0.557], [9.325, 3.373, 8.576], [3.985, 9.927, 4.623], [6.155, 2.277, 0.505], [6.852, 4.912, 7.193], [0.197, 8.009, 4.086]], "B": [[9.479, 0.026, 5.021], [7.238, 3.993, 3.746], [6.861, 10.304, 4.332], [5.169, 4.193, 2.211], [7.871, 0.917, 8.458], [0.213, 3.408, 2.417], [9.388, 4.392, 6.091], [7.051, 7.563, 0.273], [3.242, 1.877, 4.737], [4.192, 6.19, 1.116]], "N": [[2.681, 0.631, 5.141], [2.856, 2.111, 9.396], [8.108, 0.149, 4.903]], "O": [[5.287, 0.728, 1.072], [7.385, 1.24, 7.192], [1.508, 9.561, 1.43], [9.477, 4.292, 10.153], [1.934, 4.301, 0.054], [4.494, 5.763, 10.352], [7.486, 10.246, 8.974], [1.69, 5.564, 8.056], [6.6, 9.98, 3.091], [0.105, 6.622, 10.291], [2.57, 1.631, 1.627], [4.605, 3.239, 1.309], [1.238, 0.495, 7.669], [6.059, 3.676, 3.091], [4.697, 5.465, 2.197], [9.875, 9.023, 10.326], [0.848, 8.092, 8.331], [2.273, 5.614, 4.167], [10.373, 2.43, 1.478], [0.068, 4.559, 5.568], [6.744, 7.151, 5.198], [8.331, 5.341, 6.167], [1.992, 7.994, 3.775], [8.705, 7.672, 8.479], [9.418, 7.124, 4.757], [1.796, 7.359, 6.133], [0.905, 2.961, 3.485], [4.219, 1.876, 3.79], [8.745, 1.766, 9.143], [5.87, 6.307, 7.655], [0.636, 2.999, 8.455], [4.56, 1.069, 7.415], [4.071, 8.218, 5.137], [0.037, 9.606, 4.963], [7.349, 8.602, 1.036], [7.921, 3.042, 4.423], [7.633, 6.313, 0.314], [3.494, 7.522, 8.197], [7.613, 1.184, 0.888], [3.488, 7.322, 1.345], [7.113, 3.76, 0.686], [4.069, 5.989, 5.786], [9.86, 0.115, 1.759], [7.691, 4.466, 8.68], [7.723, 5.28, 3.637], [10.054, 1.215, 5.575], [5.882, 3.876, 6.241], [10.151, 8.009, 2.424], [0.52, 0.982, 10.191], [9.015, 3.259, 6.83], [6.148, 7.851, 9.716], [0.062, 4.725, 2.149], [3.718, 3.731, 7.786], [5.582, 2.461, 9.362], [3.796, 9.815, 2.853], [2.923, 3.201, 5.285], [6.027, 8.892, 7.189], [5.676, 10.454, 5.145]], "Si": [[8.053, 6.356, 4.801], [10.371, 9.111, 1.344], [1.325, 1.501, 8.879], [7.867, 4.803, 10.295], [1.989, 7.114, 7.731], [10.102, 7.777, 9.302], [4.294, 2.25, 8.453], [2.849, 6.933, 4.944]]}}, "structure_relaxed_by_dft": {"cubic_cell_side_angstrom": 10.502, "positions_angstrom": {"Al": [[2.736, 8.561, 2.254], [5.347, 7.378, 6.184], [8.343, 1.914, 5.695], [6.757, 10.23, 1.418], [1.107, 0.365, 5.957], [4.216, 4.238, 6.108], [9.282, 1.365, 0.46], [7.223, 8.578, 8.444], [1.475, 4.167, 4.621], [4.08, 0.981, 2.311], [0.37, 5.105, 0.498], [1.004, 0.899, 1.465], [4.84, 6.811, 9.01], [5.92, 0.147, 6.881], [2.143, 4.057, 8.717], [3.004, 2.969, 0.558], [9.336, 3.372, 8.582], [3.978, 9.929, 4.626], [6.152, 2.282, 0.503], [6.854, 4.902, 7.195], [0.203, 8.011, 4.091]], "B": [[9.474, 0.014, 5.031], [7.252, 3.98, 3.745], [6.859, 10.304, 4.332], [5.181, 4.197, 2.207], [7.87, 0.92, 8.46], [0.204, 3.417, 2.436], [9.39, 4.391, 6.095], [7.051, 7.566, 0.273], [3.239, 1.87, 4.747], [4.196, 6.198, 1.107]], "N": [[2.674, 0.629, 5.15], [2.861, 2.107, 9.398], [8.103, 0.136, 4.921]], "O": [[5.279, 0.734, 1.069], [7.38, 1.243, 7.19], [1.501, 9.57, 1.437], [9.481, 4.291, 10.161], [1.932, 4.299, 0.057], [4.484, 5.767, 10.337], [7.487, 10.242, 8.968], [1.698, 5.569, 8.058], [6.611, 9.988, 3.084], [0.102, 6.619, 10.287], [2.562, 1.64, 1.63], [4.607, 3.243, 1.305], [1.225, 0.486, 7.68], [6.068, 3.673, 3.089], [4.715, 5.473, 2.187], [9.881, 9.025, 10.327], [0.852, 8.099, 8.329], [2.274, 5.606, 4.16], [10.356, 2.435, 1.499], [0.077, 4.566, 5.59], [6.742, 7.152, 5.171], [8.323, 5.339, 6.161], [1.994, 7.988, 3.765], [8.707, 7.676, 8.478], [9.426, 7.122, 4.763], [1.796, 7.358, 6.126], [0.898, 2.967, 3.506], [4.212, 1.878, 3.792], [8.745, 1.771, 9.146], [5.87, 6.3, 7.639], [0.642, 3.0, 8.46], [4.562, 1.065, 7.414], [4.07, 8.216, 5.133], [0.046, 9.601, 4.968], [7.338, 8.618, 1.025], [7.934, 3.03, 4.425], [7.635, 6.317, 0.323], [3.499, 7.534, 8.186], [7.608, 1.193, 0.879], [3.494, 7.333, 1.34], [7.101, 3.769, 0.686], [4.074, 5.985, 5.781], [9.849, 0.117, 1.759], [7.702, 4.479, 8.681], [7.747, 5.269, 3.631], [10.048, 1.206, 5.598], [5.887, 3.859, 6.244], [10.146, 8.008, 2.429], [0.517, 0.999, 10.205], [9.012, 3.259, 6.837], [6.15, 7.84, 9.702], [0.064, 4.736, 2.153], [3.725, 3.737, 7.794], [5.596, 2.458, 9.355], [3.793, 9.825, 2.858], [2.924, 3.203, 5.301], [6.031, 8.886, 7.178], [5.665, 10.457, 5.14]], "Si": [[8.058, 6.357, 4.793], [10.364, 9.115, 1.35], [1.328, 1.497, 8.887], [7.87, 4.809, 10.301], [1.993, 7.119, 7.726], [10.105, 7.78, 9.3], [4.299, 2.249, 8.452], [2.854, 6.929, 4.936]]}}, "run_times": ["melt and quench on the learned potential PET-MAD-S 1.6 (with VASP's single points, to correct its pressure), 6 runs (97 to 100 atoms): 4,917 to 8,740 s each on 4 vCPUs (AMD EPYC, Intel Xeon).", "r²SCAN+rVV10 relaxation in VASP, 6 runs (97 to 100 atoms): 193 to 576 s each on 16 vCPUs (AMD EPYC, Intel Xeon).", "r²SCAN response to a field in VASP, 4 runs (97 to 100 atoms): 395 to 1,052 s each on 16 vCPUs (AMD EPYC, Intel Xeon).", "r²SCAN+rVV10 force constants in VASP, 4 runs (97 to 100 atoms): 338 to 658 s each on 16 vCPUs (AMD EPYC, Intel Xeon).", "r²SCAN+rVV10 elastic constants in VASP, 6 runs (97 to 100 atoms): 496 to 932 s each on 16 vCPUs (AMD EPYC, Intel Xeon).", "HSE06 levels in VASP, 4 runs (97 to 100 atoms): 110 to 151 s each on 16 vCPUs (AMD EPYC, Intel Xeon).", "r²SCAN optical spectrum in VASP, 4 runs (97 to 100 atoms): 347 to 833 s each on 16 vCPUs (AMD EPYC, Intel Xeon)."]}